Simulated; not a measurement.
{"layers_of": "CN", "formula": "CN", "series": "Only the coverage changes.", "face": "RuAl(100)", "about": "Part of a network of reactions for the thermal atomic layer deposition of RuAl on itself. The slab was cut from the crystal at rev-vdW-DF2's lattice (a = 2.993 Å), and is 8.8 Å thick, with its lowest 57% of atoms held and Al outermost. In rev-vdW-DF2 it had the lowest surface energy of 8 endings of 5 low-index faces that aren't polar, each in its smallest cell, at chemical potentials midway between those of the film's equilibria with its two neighbouring solids. In rev-vdW-DF2's tests of this slab with Cl, CO and an adatom, a finer k-mesh than the energies' moved an energy of adsorption by up to 0.02 eV (0.9%), a wider cell (where the site was the same) by 0.02 eV (0.9%), and more held layers by 0.02 eV (1.2%), where the percentages are of those energies' mean size.", "method": "Plane-wave PAW DFT in our DFT code. rev-vdW-DF2 made the structures and vibrations, from starts that learned potentials proposed, and r²SCAN+rVV10, optB88-vdW and RPBE are single points on those structures. optB88-vdW is close kin to rev-vdW-DF2, so their agreement shows little. RPBE has no dispersion, so it binds large fragments too weakly, to the slab and to each other. A star marks what is adsorbed. Energies are electronic, with no zero-point energy unless they say so. PET-MAD ran with D3 dispersion. The slab is Al48Ru36, with its lowest 48 atoms held, in a cell of 1.07 nm² by 25 Å, with a dipole correction. Its k-mesh is 2×2 shifted for structures and 3×3 for energies, which are extrapolated from a Gaussian smearing of 0.2 eV. Each energy had a search for lower electronic states. rev-vdW-DF2's also tested for a magnet, and the other methods have spin only where it found one. Each layer is the lowest that was found with every copy whole and touching the slab, and with no atom of the slab over about 1.8 Å from its site. It has to repeat with the cell, so an order that doesn't fit is missed. Copies may not come within bonding distance, of about 1.25 single bonds, except by metal, Si or B atoms, or as bare P. Nothing here tests a layer against breaking up, or against a compound of the film.", "known_errors": ["Against 9 binding energies of H, O and small molecules on Ru, Rh and Ir, derived from measurements, the mean absolute error was 0.33 eV (29% of the mean size) in rev-vdW-DF2, 0.49 (43%) in r²SCAN+rVV10, 0.33 (29%) in optB88-vdW and 0.29 (25%) in RPBE. In rev-vdW-DF2, all of them were too strong. RPBE's error is mostly that of NH₃ and two alkanes, which it binds too weakly or not at all. In rev-vdW-DF2, 7 differences between them of over 0.2 eV (0.61 on average) were 25% off, and 100% had the right sign. So rev-vdW-DF2 missed our pass mark (0.2 eV and 25%, with differences under 50% off and 85% right in sign). Trends between faces are barely tested. No measured case had a halogen, a precursor or a large ligand, or was on Mo or a compound.", "Against the 7 densest layers seen in vacuum on Ru and Rh, the mean absolute error was 0.10 of a layer (17% of the mean size) in rev-vdW-DF2, 0.14 (23%) in r²SCAN+rVV10, 0.10 (17%) in optB88-vdW and 0.08 (14%) in RPBE. Ours end where one more molecule binds by under 30 kT, partly at assumed temperatures, and Cl's and Br's were 56% and 31% too dense in rev-vdW-DF2, though slow sticking may limit the measured ones. Against 2 measured falls of binding with coverage on Ru, the mean absolute error was 0.18 eV (41% of the mean size) in rev-vdW-DF2, 0.15 (34%) in r²SCAN+rVV10, 0.18 (40%) in optB88-vdW and 0.07 (16%) in RPBE. So rev-vdW-DF2 met our pass mark (20% in the layers, and 0.2 eV and 50% in the falls). No measured case was of a large ligand, or on Mo or a compound.", "For 42 random fragments and faces, a search twice as long from another seed differed by 0.010 eV a copy on average over 216 counts (4% of their mean change with coverage), and 0.24 at worst, where no atom of the slab had moved by over 0.8 Å. Where one had, it was 0.037 eV a copy on average over 69 counts (11% of their mean change with coverage), and 0.23 at worst.", "In 54 random cases with no spin in the narrower cells, VASP's r²SCAN+rVV10 gave the changes in a copy's mean energy with coverage within 0.011 eV of this program's on average (2.4% of their mean size), and 0.05 eV at worst."], "search": "At each count the learned potential PET-MAD began 64 to 144 relaxations, of ordered and random arrangements and of changes to the lowest. Another learned potential also ranked the lowest, with short anneals. DFT relaxed up to 7 of each count, and a lower one may exist.", "reaction": "CH4(g) + NH3(g) → CN* + 3.5 H2(g)", "how_to_read": "A further copy's energy is the mean for those added since the row before. Structures have z from the clean slab's highest atom. Only the last listed copy vibrates, with everything else still, and it needn't be a typical one.", "clean_face_in_rev-vdW-DF2": {"sides_Å": [[10.79, 0.0], [-4.15, 9.96]], "repeats_of_its_smallest_cell": 12, "work_function_eV": 3.36, "highest_atoms_Å": "Ru 2.91 7.06 -1.26; Ru 5.40 5.40 -1.26; Ru 7.89 3.74 -1.26; Ru -1.25 6.23 -1.26; Ru 1.25 4.57 -1.26; Ru 3.74 2.91 -1.26; Ru 6.23 1.25 -1.26; Ru 4.57 9.55 -1.26; Ru -0.42 2.08 -1.26; Ru 2.08 0.42 -1.26; Ru 0.42 8.72 -1.26; Ru 7.06 7.89 -1.26; Al 2.49 9.13 0.00; Al 4.98 7.47 0.00; Al 7.47 5.81 0.00; Al -1.66 8.30 0.00; Al 0.83 6.64 0.00; Al 3.32 4.98 0.00; Al 5.81 3.32 0.00; Al 8.30 1.66 0.00; Al -0.83 4.15 0.00; Al 1.66 2.49 0.00; Al 4.15 0.83 0.00; Al 0.00 0.00 0.00"}, "layers": [{"copies": 1, "per_nm²": 0.9, "each_further_copy_eV": {"rev-vdW-DF2": 2.04, "r²SCAN+rVV10": 2.41, "optB88-vdW": 1.85, "RPBE": 2.35, "range": "0.56 eV, 26% of their mean size (0.56 eV without RPBE)", "signs": "agree"}, "in_rev-vdW-DF2": {"copies_by_their_bonds": {"C to 2 Al; N to 1 Al": 1}, "bonds_to_the_slab_Å": {"C–Al": "2.10 to 2.45", "N–Al": "2.11"}, "mean_bader_charge_e": -1.07, "work_function_eV": 3.84, "largest_move_of_a_slab_atom_Å": 0.16, "the_last_copy's_wavenumbers_cm-1": "123 187 283 288 304 1967", "structure_Å": "C 5.66 8.49 1.87; N 6.30 9.44 2.18"}}, {"copies": 4, "per_nm²": 3.7, "each_further_copy_eV": {"rev-vdW-DF2": 2.12, "r²SCAN+rVV10": 2.46, "optB88-vdW": 1.92, "RPBE": 2.49, "range": "0.57 eV, 25% of their mean size (0.54 eV without RPBE)", "signs": "agree"}, "mean_of_all_copies_eV": {"rev-vdW-DF2": 2.1, "r²SCAN+rVV10": 2.45, "optB88-vdW": 1.9, "RPBE": 2.45}, "in_rev-vdW-DF2": {"copies_by_their_bonds": {"C to 2 Al; N to 1 Al": 4}, "bonds_to_the_slab_Å": {"C–Al": "2.08 to 2.42", "N–Al": "2.08"}, "to_the_nearest_other_copy_Å": "3.21", "mean_bader_charge_e": -1.03, "work_function_eV": 4.91, "largest_move_of_a_slab_atom_Å": 0.16, "the_last_copy's_wavenumbers_cm-1": "138 204 284 305 321 1988", "structure_Å": "C 2.56 4.00 1.83; N 1.90 3.07 2.14; C 5.88 8.98 1.83; N 5.22 8.05 2.14; C 4.91 1.81 1.83; N 5.57 2.74 2.14; C -2.56 6.79 1.83; N -1.90 7.72 2.14"}}, {"copies": 6, "per_nm²": 5.6, "each_further_copy_eV": {"rev-vdW-DF2": 2.33, "r²SCAN+rVV10": 2.63, "optB88-vdW": 2.13, "RPBE": 2.86, "range": "0.73 eV, 29% of their mean size (0.50 eV without RPBE)", "signs": "agree"}, "mean_of_all_copies_eV": {"rev-vdW-DF2": 2.17, "r²SCAN+rVV10": 2.51, "optB88-vdW": 1.98, "RPBE": 2.59}, "in_rev-vdW-DF2": {"copies_by_their_bonds": {"C to 2 Al; N to 1 Al": 6}, "bonds_to_the_slab_Å": {"C–Al": "2.08 to 2.40", "N–Al": "2.05"}, "to_the_nearest_other_copy_Å": "3.03", "mean_bader_charge_e": -1.0, "work_function_eV": 5.39, "largest_move_of_a_slab_atom_Å": 0.13, "the_last_copy's_wavenumbers_cm-1": "180 217 306 321 330 1996", "structure_Å": "C -2.63 6.86 1.78; N -1.99 7.81 2.09; C 7.34 0.21 1.78; N 7.97 1.17 2.09; C 5.94 8.92 1.78; N 5.31 7.97 2.09; C 2.36 3.54 1.79; N 2.99 4.49 2.09; C 5.11 2.28 1.79; N 4.48 1.33 2.10; C 0.13 5.60 1.78; N -0.50 4.65 2.09"}}, {"copies": 8, "per_nm²": 7.4, "each_further_copy_eV": {"rev-vdW-DF2": 2.76, "r²SCAN+rVV10": 2.96, "optB88-vdW": 2.72, "RPBE": 3.41, "range": "0.69 eV, 23% of their mean size (0.24 eV without RPBE)", "signs": "agree"}, "mean_of_all_copies_eV": {"rev-vdW-DF2": 2.32, "r²SCAN+rVV10": 2.62, "optB88-vdW": 2.17, "RPBE": 2.79}, "in_rev-vdW-DF2": {"copies_by_their_bonds": {"C to 2 Al; N to 1 Al": 5, "C to 3 Al and 1 Ru; N to 1 Al": 2, "C to 4 Al and 1 Ru": 1}, "bonds_to_the_slab_Å": {"C–Al": "2.05 to 2.50", "C–Ru": "1.96 to 2.00", "N–Al": "2.05 to 2.14"}, "to_the_nearest_other_copy_Å": "2.99 to 3.25", "mean_bader_charge_e": -1.02, "work_function_eV": 6.02, "largest_move_of_a_slab_atom_Å": 0.3, "the_last_copy_is_bonded": "C to 3 Al and 1 Ru; N to 1 Al", "the_last_copy's_wavenumbers_cm-1": "184 232 387 406 543 1812", "structure_Å": "C 7.48 0.31 1.81; N 8.18 1.22 2.11; C -2.50 7.18 1.82; N -3.18 6.26 2.12; C 1.69 0.34 0.92; N 0.95 0.23 1.88; C 0.42 8.71 1.00; N 0.42 8.71 2.19; C 2.31 3.49 1.78; N 2.96 4.43 2.09; C 4.90 1.96 1.81; N 5.57 2.89 2.11; C 0.08 5.48 1.81; N -0.55 4.52 2.11; C 3.32 7.20 0.94; N 4.07 7.37 1.87"}}, {"copies": 10, "per_nm²": 9.3, "mean_of_all_copies_eV": {"rev-vdW-DF2": 2.39, "r²SCAN+rVV10": 2.68, "optB88-vdW": 2.23, "RPBE": 2.9}, "in_rev-vdW-DF2": {"copies_by_their_bonds": {"C to 2 Al; N to 1 Al": 4, "C to 3 Al and 1 Ru; N to 1 Al": 2, "C to 1 Al": 2, "C to 2 Ru; N to 2 Al and 1 Ru": 1, "C to 4 Al and 1 Ru; N to 2 Al": 1}, "bonds_to_the_slab_Å": {"C–Al": "1.96 to 2.55", "C–Ru": "1.80 to 2.25", "N–Al": "1.88 to 2.26", "N–Ru": "2.44"}, "to_the_nearest_other_copy_Å": "2.87 to 3.11", "mean_bader_charge_e": -1.07, "work_function_eV": 6.8, "largest_move_of_a_slab_atom_Å": 1.58, "the_last_copy_is_bonded": "C to 2 Al; N to 1 Al", "the_last_copy's_wavenumbers_cm-1": "161 210 295 329 345 2002", "structure_Å": "C 1.19 0.96 0.06; N 0.49 1.41 1.02; C 6.82 8.17 0.73; N 6.41 8.48 1.84; C 3.35 2.93 0.71; N 2.89 3.06 1.84; C 7.71 5.73 2.11; N 7.96 5.69 3.25; C 5.90 2.99 2.10; N 5.91 2.63 3.21; C 8.37 1.54 2.05; N 8.95 0.94 2.89; C -0.68 4.12 2.05; N 0.10 3.80 2.88; C 5.12 5.54 0.74; N 4.40 5.96 1.63; C -0.71 9.82 1.73; N -1.33 8.85 2.00; C 1.53 7.65 1.79; N 2.17 8.61 2.04"}}, {"copies": 11, "per_nm²": 10.2, "mean_of_all_copies_eV": {"rev-vdW-DF2": 2.47, "r²SCAN+rVV10": 2.77, "optB88-vdW": 2.3, "RPBE": 2.99}, "in_rev-vdW-DF2": {"copies_by_their_bonds": {"C to 2 Al; N to 1 Al": 4, "C to 1 Al": 3, "C to 4 Al and 1 Ru; N to 2 Al": 1, "C to 1 Al and 1 Ru; N to 2 Al": 1, "C to 2 Ru; N to 2 Al and 1 Ru": 1, "C to 3 Al and 1 Ru; N to 1 Al": 1}, "bonds_to_the_slab_Å": {"C–Al": "1.95 to 2.53", "C–Ru": "1.79 to 2.28", "N–Al": "1.88 to 2.12", "N–Ru": "2.46"}, "to_the_nearest_other_copy_Å": "2.86 to 2.96", "mean_bader_charge_e": -1.08, "work_function_eV": 7.17, "largest_move_of_a_slab_atom_Å": 1.56, "the_last_copy_is_bonded": "C to 1 Al", "the_last_copy's_wavenumbers_cm-1": "78 92 273 292 376 2169", "structure_Å": "C 5.11 5.53 0.65; N 4.39 5.76 1.64; C 6.48 8.11 0.45; N 5.87 8.35 1.52; C -0.74 4.06 2.06; N 0.01 3.64 2.87; C 5.89 2.93 2.07; N 5.91 2.48 3.15; C 0.71 6.69 2.10; N 0.65 6.70 3.27; C -0.77 9.82 1.73; N -1.50 8.92 1.96; C 8.42 1.59 2.03; N 9.06 1.04 2.85; C 2.57 9.00 2.12; N 3.26 8.42 2.88; C 1.24 0.94 0.04; N 0.57 1.39 1.02; C 3.34 2.91 0.70; N 2.88 3.06 1.82; C -3.14 5.82 2.08; N -2.98 5.79 3.23"}}, {"copies": 12, "per_nm²": 11.2, "mean_of_all_copies_eV": {"rev-vdW-DF2": 2.66, "r²SCAN+rVV10": 2.94, "optB88-vdW": 2.53, "RPBE": 3.24}, "in_rev-vdW-DF2": {"copies_by_their_bonds": {"C to 2 Al; N to 1 Al": 3, "C to 1 Al": 2, "C to 4 Al and 1 Ru; N to 1 Al": 2, "C to 3 Al and 1 Ru; N to 1 Al": 1, "C to 4 Al and 1 Ru": 1, "C to 2 Al and 4 Ru; N to 2 Al and 2 Ru": 1, "N to 2 Al": 1, "C to 2 Al and 1 Ru; N to 2 Al and 1 Ru": 1}, "bonds_to_the_slab_Å": {"C–Al": "1.94 to 2.54", "C–Ru": "1.91 to 2.48", "N–Al": "1.86 to 2.34", "N–Ru": "2.24 to 2.43"}, "to_the_nearest_other_copy_Å": "2.64 to 2.93", "copies_under_a_slab_atom": 1, "mean_bader_charge_e": -1.1, "work_function_eV": 6.95, "largest_move_of_a_slab_atom_Å": 1.65, "the_last_copy_is_bonded": "C to 2 Al and 1 Ru; N to 2 Al and 1 Ru", "the_last_copy's_wavenumbers_cm-1": "210 253 299 318 446 1888", "structure_Å": "C -1.95 7.97 2.06; N -2.05 7.53 3.14; C 1.96 0.80 0.77; N 1.92 1.42 1.81; C 3.18 7.09 0.89; N 3.44 7.04 2.05; C 5.65 5.50 0.82; N 6.26 5.81 1.82; C 8.01 3.68 0.87; N 8.41 3.88 2.00; C -0.71 4.10 -0.75; N 0.06 3.63 0.36; C 2.96 4.12 2.94; N 2.78 4.19 1.76; C 5.49 2.73 2.00; N 5.27 2.29 3.06; C 0.76 5.94 2.19; N 0.15 5.39 3.04; C 7.70 0.73 1.78; N 7.12 -0.16 2.26; C 5.80 8.70 1.79; N 6.25 9.75 2.09; C 0.39 9.53 1.17; N 0.76 8.39 1.20"}}, {"copies": 16, "per_nm²": 14.9, "mean_of_all_copies_eV": {"rev-vdW-DF2": 3.2, "r²SCAN+rVV10": 3.51, "optB88-vdW": 3.06, "RPBE": 3.82}, "in_rev-vdW-DF2": {"copies_by_their_bonds": {"C to 4 Al and 1 Ru; N to 2 Al": 8, "N to 2 Al": 4, "C to 1 Al": 4}, "bonds_to_the_slab_Å": {"C–Al": "1.96 to 2.43", "C–Ru": "1.96", "N–Al": "1.95 to 2.48"}, "to_the_nearest_other_copy_Å": "2.69 to 2.72", "mean_bader_charge_e": -0.98, "work_function_eV": 9.21, "largest_move_of_a_slab_atom_Å": 0.34, "the_last_copy_is_bonded": "C to 4 Al and 1 Ru; N to 2 Al", "the_last_copy's_wavenumbers_cm-1": "212 259 383 487 517 1902", "structure_Å": "C 3.45 3.10 0.74; N 3.14 3.31 1.88; C 0.42 3.32 2.92; N 0.42 3.32 1.71; C 9.54 0.83 2.92; N 9.54 0.83 1.71; C 0.71 8.52 0.74; N 1.02 8.32 1.88; C 8.18 3.54 0.74; N 8.49 3.34 1.88; C -0.95 6.03 0.74; N -0.65 5.82 1.88; C 6.52 1.05 0.74; N 6.82 0.84 1.88; C 5.82 3.32 2.20; N 5.82 3.32 3.36; C 7.47 5.81 2.20; N 7.47 5.81 3.36; C 5.10 5.59 0.74; N 4.79 5.79 1.88; C 3.74 8.30 2.92; N 3.74 8.30 1.71; C 2.07 5.81 2.92; N 2.07 5.81 1.71; C 4.15 0.83 2.20; N 4.15 0.83 3.36; C -1.66 8.30 2.20; N -1.65 8.30 3.36; C 1.78 0.61 0.74; N 1.47 0.81 1.88; C 6.77 8.08 0.74; N 6.46 8.29 1.88"}}], "denser_layers": "With 17 copies PET-MAD's relaxations left no such layer: two copies came within bonding distance (32 starts). DFT didn't try that count. So the last row is where the search ended, and a real layer may saturate before or after it.", "lower_structures": ["In rev-vdW-DF2, with 12 in the cell, a start in which two copies came within bonding distance ended 3.93 eV a cell lower, so that layer is at best metastable.", "In rev-vdW-DF2, with 16 in the cell, a start in which one of the slab's atoms left its site ended 13.61 eV a cell lower, so that layer is at best metastable."], "whether_the_methods_agree_on_further_copies": {"margin_eV": 0.05, "on_each_member's_sign": {"agree": 4, "disagree": 0}, "on_each_pair's_order": {"agree": 5, "disagree": 0, "too_close_to_tell": 1}}, "doubts": ["Some of these results are doubtful; see the notes after them."], "notes_on_the_results": {"doubts": ["The layer of 13 has no energy. In DFT two copies joined.", "The layer of 14 has no energy. In DFT one of the slab's atoms left its site.", "With 10, 11, 12 in the cell, atoms of the slab move by up to 1.6 Å, which the listed structures don't show. So those energies include a lifting of atoms or a rebuilding of the face, which wasn't searched for itself. They can lie several eV a cell above the lowest, so no further copy's energy is listed between such a row and the next."]}, "run_times": ["a search for a fragment's layers with the learned potential PET-MAD (120 atoms): 4,390 s on 16 vCPUs (AMD EPYC).", "anneals by molecular dynamics, and relaxations with a learned potential, and not DFT, 10 runs (86 to 116 atoms): 81 to 157 s each on one shared H100.", "relaxations with a learned potential, and not DFT, 10 runs (86 to 116 atoms): 1 to 4 s each on one shared H100.", "rev-vdW-DF2 relaxation of a slab in our DFT code, 51 runs (84 to 116 atoms): 28 to 629 s each on 16 vCPUs (AMD EPYC, Intel Xeon).", "rev-vdW-DF2 single point on a slab in our DFT code, with a search for lower electronic states, 10 runs (84 to 116 atoms): 19 to 373 s each on 16 vCPUs (AMD EPYC).", "r²SCAN+rVV10 single point on a slab in our DFT code, with a search for lower electronic states, 9 runs (84 to 116 atoms): 89 to 252 s each on 16 vCPUs (AMD EPYC).", "optB88-vdW single point on a slab in our DFT code, with a search for lower electronic states, 9 runs (84 to 116 atoms): 42 to 78 s each on 16 vCPUs (AMD EPYC).", "RPBE single point on a slab in our DFT code, with a search for lower electronic states, 9 runs (84 to 116 atoms): 21 to 60 s each on 16 vCPUs (AMD EPYC).", "rev-vdW-DF2 force constants of an adsorbate by finite differences in our DFT code, 8 runs (86 to 116 atoms): 194 to 241 s each on 16 vCPUs (AMD EPYC)."]}